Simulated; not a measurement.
{"formula": "ZrSiO4", "space_group": "I4_1/amd", "property": "point defect", "of": {"defect": "interstitial H"}, "method": {"name": "r²SCAN supercell at one k-point, searched from several starting structures in PBEsol, corrected for its size, and set against HSE06's band edges, with the energies of the states that are stable or nearly so from a larger supercell of 252 atoms", "program": "VASP 6.6.1, with our DFT code for the band edges and the permittivity, and pydefect 0.10.1 for the correction", "known_error": "Hydrogen's levels were 0.07 eV from measured ones on average in eight semiconductors, though in wide gaps it came out deep where a shallow state is also seen; formation energies were 0.5 eV off for Schottky and Frenkel pairs, nearly all in halides, and a like calculation of neutral oxygen vacancies was 0.8 eV off; those tests had no larger supercell."}, "notes": ["Charges from +1 to −1 were calculated, in a supercell of 96 atoms whose images lie 11.1 Å apart. There, at one mean-value k-point, away from Γ, VASP relaxed twelve defect structures with PBEsol, and then, with r²SCAN, the best at each charge that the defect held. A relaxation stops, often at its first step in the second functional, once it is predicted to gain under 4 meV more in the first or 8 meV in the second, and that gain is counted. One that runs out of steps may have up to 50 meV left. The size correction (after Kumagai and Oba) uses a static permittivity of 11.9 to 12.6 by axis.", "Only its likeliest places were calculated, so a lower one may have been missed. Only the nearest neighbours are listed, so longer bonds may be left out. HSE06 often makes so wide a gap too narrow, by a few tenths of an eV or, in the widest, by over 2 eV, so levels may lie further from one edge or both than is given, and one just inside the true gap may be missed. The edges' error also passes into the formation energies of charged states, and of those with a shallow or localised carrier.", "The remaining notes are on the crystal's structure and ground state.", "The gap in r²SCAN is typically 20 to 30% too narrow, by our tests."], "caution": "Some of these results are doubtful; see the notes after them.", "structure": {"origin_choice": 2, "cell": {"a": 6.624, "c": 5.989}, "sites": [["Zr", "4a", 0, 0.75, 0.125], ["Si", "4b", 0, 0.25, 0.375], ["O", "16h", 0, 0.066, 0.1959]], "relaxed_in": "r²SCAN", "starting_structure": "a measured one from the Crystallography Open Database"}, "values": {"host_band_gap_eV": 6.45, "stable_charges": [1, -1], "transition_levels": [{"charges": "+1/-1", "above_valence_band_eV": 4.63, "below_conduction_band_eV": 1.82}], "formation_energy_with_fermi_level_at_valence_band_top_eV": {"+1": -1.88, "-1": 7.37}, "formation_energy_with_fermi_level_in_mid_gap_eV": 1.34, "growth_for_these_energies": {"favours_the_defect": "most", "chemical_potentials_from_elements_at_0_K_eV": {"H": -0.71}, "in_equilibrium_with": ["H₂ gas at 1000 K and 1 bar"]}}, "ground_state": {"method": "r²SCAN", "program": "our DFT code", "energy_above_hull_meV_per_atom": 0, "magnetic_order": "none"}, "notes_on_the_results": {"notes": ["Aligned by the mean electrostatic potential, HSE06's valence-band top lies 0.81 eV below r²SCAN's, and its conduction-band bottom 0.40 eV above r²SCAN's, whose gap is 5.23 eV with the supercell's settings. Unless it is said below, a deep level stays put while those edges move, so its depth changes by that edge's shift.", "With r²SCAN, VASP also relaxed the states that are stable or nearly so in a larger supercell, of 252 atoms whose images lie 14.5 Å apart, and corrected them likewise. That changed their energies by 0.00 eV at +1, −0.01 eV at 0 and −0.01 eV at −1. The results include those changes, while the structures and any other state's energy are the first cell's. Counting from the valence-band top, the first cell alone gave (+1/−1) at 4.63 eV.", "The level (+1/−1) takes more than one electron at once (negative U), and there the charge 0 lies 0.69 eV higher with its electron self-trapped (and its self-interaction taken out).", "At a charge of +1, it has 1 O at 1.03 Å. At a charge of −1, it has 2 Si at 1.62 Å.", "These further numbers aren't settled. The distortion that traps the electron costs 0.78 eV, so that its light would peak at 4.54 eV.", "With the Fermi level at the valence-band top, the formation energy is 3.43 eV at a charge of 0. By these runs that charge is never stable.", "H₂ is taken as no richer than at 1000 K and 1 bar, and all else is at 0 K. Steam and hydrogen's other gaseous compounds are counted only as solids at 0 K, so in a crystal that hydrogen reduces easily the true formation energy is higher. With the Fermi level less than 1.88 eV above the valence-band top its energy is below zero, so it would form until it had pushed the Fermi level back."]}, "run_times": {"this_property": ["Our DFT code, r²SCAN single point (12 atoms, 4×4×4 k-mesh): 5 s on 4 vCPUs (AMD EPYC).", "Our DFT code, HSE06 single point with band energies (12 atoms, 45 k-points, bands at 5 k-points): 21 s on 16 vCPUs (AMD EPYC).", "Our DFT code, r²SCAN single point with band energies (12 atoms, 192 k-points, bands at 4 k-points): 8 s on 4 vCPUs (AMD EPYC).", "Our DFT code, r²SCAN DFPT Γ-point phonons, permittivity and Born charges with their ground state (12 atoms, 4×4×4 k-mesh, further k-points of its own for the field's response): 8 s on 16 vCPUs (AMD EPYC).", "pydefect, finite-size charge corrections, 22 runs: 2 to 3 s each on 4 vCPUs (AMD EPYC), summing to 51 s.", "Its runs, timed or not, include those on the perfect crystal, and any on an element, but not those behind its hull of competing phases."]}}